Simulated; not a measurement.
{"formula": "Rb4ZrS4", "space_group": "P4_2/nmc", "property": "refractive index and optical absorption", "method": {"name": "r²SCAN+rVV10 by independent particles, moved to HSE06's gap, without excitons, local fields, phonons or spin–orbit coupling", "program": "dft", "known_error": "In our tests on 54 crystals with direct gaps over 1.2 eV, it missed the refractive index measured below the gap by 3% on average, while Abbe numbers were about a quarter too high, and absorption near the edge was often only half the measured."}, "notes": ["The remaining notes are on the crystal's structure and ground state.", "The gap in r²SCAN+rVV10 is typically 20 to 30% too narrow, by our tests."], "caution": "The crystal's structure or ground state is in some doubt; see the notes after the results.", "values": {"refractive_index_at_long_wavelengths": 1.9, "electronic_permittivity": 3.62, "refractive_index_at_589_nm": 1.98, "refractive_index_at_589_nm_by_polarisation": {"across c": 1.97, "along c": 1.99}, "birefringence_at_long_wavelengths": 0.014, "birefringence_at_589_nm": 0.017, "abbe_number": 17, "onset_of_direct_absorption_at_1_per_μm_eV": 4.34, "onset_above_band_gap_eV": 0.19, "onset_of_direct_absorption_at_10_per_μm_eV": 4.45, "direct_absorption_at_589_nm_per_μm": 0, "efficiency_of_an_ideal_solar_cell_0.5_μm_thick_by_direct_absorption_percent": 0.0}, "structure": {"origin_choice": 2, "cell": {"a": 9.148, "c": 7.335}, "sites": [["Rb", "8g", 0.25, 0.029, 0.6136], ["Zr", "2a", 0.75, 0.25, 0.75], ["S", "8g", 0.25, 0.5357, 0.0591]], "relaxed_in": "r²SCAN+rVV10", "starting_structure": "a calculated one from the Alexandria database"}, "ground_state": {"method": "r²SCAN+rVV10", "program": "dft", "energy_above_hull_meV_per_atom": 9, "magnetic_order": "none"}, "notes_on_the_results": {"notes": ["Every transition is moved up by 0.56 eV, which makes the least direct gap 4.15 eV, as in HSE06. That is also its band gap.", "The transition across r²SCAN+rVV10's least direct gap, at Γ, is weak: its Kane energy 2|p|²/m is 0.03 eV, as a mean over polarisations (0.05 across c and 0.00 along c). That is summed over the 2 transitions within about 0.03 eV of the lowest. The first transition at that point whose mean Kane energy is 1 eV or more lies 0.31 eV higher.", "Some polarisation reaches 1 per μm at 4.31 eV, and at 4.42 eV all of them do, a spread of 0.12 eV. By axis, it is first reached at 4.31 eV across c and 4.42 eV along c.", "Up to 11 eV, the mean ε₂, smoothed by 0.1 eV, has peaks of 6.3 at 4.8 eV, 5.3 at 6.5 eV and 2.2 at 9.6 eV.", "The onsets share the error of HSE06's gap. In our tests on crystals other than halides to which it gave 4 to 6 eV, HSE06 missed 14 measured band gaps by 0.4 eV on average, nearly always too narrow, and 28 edges of absorption by as much, either way.", "The remaining notes are on the crystal's structure and ground state.", "The crystal lies 9 meV per atom above another structure of this formula, one built by analogy with a form of Rb₄SnS₄, in space group P-43n."]}, "run_times": {"this_property": ["HSE06 single point with band energies (18 atoms, 8 k-points, bands at 2 k-points): 17 s on 16 vCPUs (AMD EPYC).", "r²SCAN+rVV10 single point with independent-particle optics (18 atoms, 36 k-points, 187 bands, k·p interpolation between the k-points): 2.2 min on 4 vCPUs (Intel Xeon).", "r²SCAN+rVV10 single point with independent-particle optics (18 atoms, 36 k-points, 1 k-point for the optics, 60 empty bands): 50 s on 4 vCPUs (Intel Xeon).", "Together these used 17 vCPU-minutes."]}}